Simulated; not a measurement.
{"formula": "BaNiTiS3", "space_group": "Cmcm", "property": "magnetic ordering temperature, exchange couplings and magnons", "method": {"name": "r²SCAN linear response, with a classical Monte Carlo", "program": "The DFT code and UppASD 6.0.2"}, "notes": ["The spins are turned slightly, with all the electrons free to relax, and the energy is mapped on E = −Σ J e·e over pairs of unit vectors, so a positive J favours parallel spins.", "The Curie–Weiss temperature is much rougher than an ordering temperature, and can have the wrong sign where couplings compete.", "A coupling's neighbours are the number of such pairs that an atom of its first site has, on average."], "caution": "Some of these results are doubtful; see the notes after them.", "values": {"curie_temperature_K": 31, "mean_field_temperature_K": 64, "curie_weiss_temperature_K": 8.1, "model_keeps_the_order": true, "magnon_bandwidth_meV": 229, "spin_wave_stiffness_meV_Å2": 614, "exchange_stiffness_pJ_per_m": 0.2, "mean_spins_with_what_they_induce_μB": {"Ni": 0.14, "Ti": 0.24}, "chief_couplings": [{"pair": "Ni–Ti", "distance_Å": 3.02, "neighbours": 4, "spins": "opposed", "J_meV": -2.4}, {"pair": "Ni–Ti", "distance_Å": 6.03, "neighbours": 4, "spins": "opposed", "J_meV": 0.28}, {"pair": "Ni–Ni", "distance_Å": 3.69, "neighbours": 2, "spins": "parallel", "J_meV": 0.91}, {"pair": "Ti–Ti", "distance_Å": 3.69, "neighbours": 2, "spins": "parallel", "J_meV": 4.57}, {"pair": "Ti–Ti", "distance_Å": 4.69, "neighbours": 2, "spins": "parallel", "J_meV": -0.44}, {"pair": "Ti–Ti", "distance_Å": 5.97, "neighbours": 4, "spins": "parallel", "J_meV": -0.4}, {"pair": "Ti–Ti", "distance_Å": 6.99, "neighbours": 4, "spins": "parallel", "J_meV": 0.07}, {"pair": "Ti–Ti", "distance_Å": 7.38, "neighbours": 2, "spins": "parallel", "J_meV": 1.9}]}, "structure": {"cell": {"a": 3.689, "b": 13.489, "c": 9.383}, "sites": [["Ba", "4c", 0, 0.257, 0.25], ["Ni", "4c", 0, 0.5325, 0.25], ["Ti", "4a", 0, 0, 0], ["S", "4c", 0, 0.9403, 0.25], ["S", "8f", 0, 0.3773, 0.5521]], "relaxed_in": "r²SCAN", "starting_structure": "a calculated one from the Alexandria database"}, "ground_state": {"method": "r²SCAN", "program": "dft", "energy_above_hull_meV_per_atom": 39, "magnetic_order": "ferrimagnetic", "kind_of_order_is_decided_in_this_method": false}, "notes_on_the_results": {"notes": ["No d or f shell in it has a moment of over 0.25 μB, so the model takes the atoms with the largest moments for its spins. Such moments needn't act as rigid spins, so its temperatures may be far off.", "In this calculation it is a metal.", "All of one atom's couplings add up to: Ni +8.89, Ti +20.4 meV. In such a sum each counts as positive where it favours this order. The model fades them out between 12 and 24 Å, and each sum is of the faded ones, though the chief couplings are given whole. In the model, parallel spins lie 8.1 meV per spin above this order, with the structure held.", "In the model this order is stable against every small turn, so no spiral, canting or other order lies lower.", "In one direction its order has next to no stiffness, since its layers or chains are hardly coupled or since couplings cancel, and a lone layer or chain of such spins never quite orders. So the Monte Carlo's figure is only an estimate: the temperature at which the order spreads across the finite sample that was simulated, or across one of its layers. Whether and where the real crystal orders would depend on its anisotropy and on quantum fluctuations, which are left out. In a ferrimagnet the Curie–Weiss temperature describes only the susceptibility far above the transition, and says little about the transition itself.", "The magnons are from linear spin-wave theory without anisotropy. Their stiffness is the geometric mean of three principal values that run from 61 to 3100 meV Å². The higher magnons would be broadened by the electrons' spin flips. The model holds these small moments at a fixed size, so its magnons may be far off.", "The response is on a k-mesh of 540 points, with a smearing of 0.1 eV.", "Moments this small change their size as they turn, which the model leaves out, so the temperatures may be wrong by a factor of two or more.", "A metal's distant couplings converge slowly. In our test on 142 metals of up to 16 atoms, by the force theorem, a k-mesh 1.5 times as fine, with the couplings faded out by 36 Å, changed the mean-field temperature by a median 1%. It changed those stiffnesses and magnon speeds that we would give as values by a median 3%, and one in ten by over 14%, and it reversed the order's stability against small turns in 9 of the metals.", "The remaining notes are on the crystal's structure and ground state.", "The magnetic order is undecided, since the lowest states are too close to rank with confidence. DFT often gives a metal weak moments that the real one lacks, so this one's may not be real."]}, "run_times": {"this_property": ["r²SCAN single point (12 atoms, 81 k-points, spin-polarised, light settings): 13 s on 4 vCPUs (AMD EPYC).", "r²SCAN single point with exchange couplings (12 atoms, 540 k-points, spin-polarised): 22 min on 8 vCPUs (Intel Xeon).", "UppASD, classical Heisenberg Monte Carlo temperature scan with the model's ground state and spin waves (4 spins and 1,984 couplings per cell, supercells of some thousands of spins): 4.8 min on 2 vCPUs (AMD EPYC).", "Together these used 3.1 vCPU-hours."]}}